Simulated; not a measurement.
{"formula": "RbNiCl3", "space_group": "P6_3/mmc", "property": "lattice thermal conductivity", "of": {"temperature_K": 600}, "method": {"name": "the phonons' Boltzmann equation with three-phonon, four-phonon and isotope scattering but none by spins, and wave-like tunnelling between branches, on forces from r²SCAN+U", "program": "The DFT code, phono3py 4.13 and FourPhonon 1.3, with our own scripts for the force constants", "known_error": "In our tests near 300 K, some in PBEsol, crystals that were too anharmonic for this method or had imaginary modes came out at 0.3 to 4 times the measured value."}, "notes": ["Wavevectors q are in the reciprocal axes of the conventional cell.", "The remaining notes are on the crystal's structure and ground state.", "In our tests on five chlorides and bromides, the gap in r²SCAN with a U was up to 1.5 eV too narrow.", "r²SCAN+U can choose the wrong magnetic order, or give one to a crystal that really has none."], "caution": "Some of these results are doubtful; see the notes after them.", "structure": {"cell": {"a": 6.997, "c": 5.928}, "sites": [["Rb", "2c", "1/3", "2/3", 0.25], ["Ni", "2a", 0, 0, 0], ["Cl", "6h", 0.8425, 0.685, 0.25]], "relaxed_in": "r²SCAN+U (U = 2.4 eV on Ni)", "starting_structure": "a measured one from the Crystallography Open Database"}, "values": {"conductivity_W_per_m_K": null}, "ground_state": {"method": "r²SCAN+U", "program": "dft", "energy_above_hull_meV_per_atom": 0, "magnetic_order": "antiferromagnetic"}, "notes_on_the_results": {"notes": ["The conductivity isn't settled, since in displacements as large as thermal motion's at 600 K the cubic forces are 34.8% of the harmonic ones, and we trust force constants of the lattice at rest only up to 30%. The fitted force constants give no imaginary phonon.", "Its phonons' widths are on average 19.3% of their frequencies, counting none as over 100%, where we trust this perturbation theory only up to 8%. Without four-phonon scattering, whose calculated rates are unsure once they are so high, the mean width would be 9.2%. The solution itself came to 0.65 W/(m K), as a mean over directions. That and the figures below may be far off, and count as no values. In our tests, crystals that were too anharmonic mostly came out at 0.4 to 0.9 times their measured conductivities, but CuI at 4 times. The force constants were fitted to the forces in 34 randomly displaced supercells, with Born charges found by perturbation theory with PBEsol+U, on the crystal as relaxed in that, with a U of 6.2 eV on Ni.", "By direction, the solution came to 0.28 W/(m K) in the plane of a and b, and 1.40 along c.", "The forces are those of the antiferromagnetic state that was calculated, at 0 K. Its spins then have less symmetry than the crystal, so the fit averages the force constants over their domains, and misses the harmonic forces by 0.6%. Heat that the spins carry is left out, and so is their scattering of phonons. That scattering would lower the lattice's part, above all where the spins are disordered. In our test at 300 K, MnF₂, MnO and MnTe, and NiO and Fe₂O₃ with a U, came out at 0.7 to 1.4 times their measured conductivities, but Cr₂O₃ at 3.4 times.", "The heat capacity is 1.63 MJ/(m³ K). In displacements as large as classical thermal motion's, the cubic forces are 35% of the harmonic ones. The strongest bonds set that figure, which says little of a loosely held atom. Over all the modes, most of which carry little heat, the phonons' widths are on average 19.3% of their frequencies, and would be 9.2% without four-phonon scattering. Four-phonon collisions make 44% of the scattering of those that carry the heat.", "Half of the heat is carried by phonons below 101 cm⁻¹, and nine tenths below 202, in a spectrum that reaches 285. Half is carried by free paths of over 2.2 nm, in modes that hold 3.8% of the heat capacity. Half is carried by phonons that are faster than 2.5 km/s, and half by those that live longer than 0.65 ps. These medians follow whichever modes still carry the heat, so more scattering can raise them. Those figures are of the mean over directions. In the worst one, half of the heat is carried by modes that hold 0.42% of the heat capacity, and the carriers' velocities have a median component that way of 1.5 km/s, and their lifetimes a median of 1.2 ps. In the best, those are 3.3%, 2.9 km/s and 0.60 ps.", "By frequency, in steps of 25 cm⁻¹ from zero, the shares of the heat are 15, 11, 7, 16, 15, 9, 13, 3 and 5%, with 5% above 225. By branch, counted from the lowest at each wavevector, the first 6 carry 9, 8, 7, 1, 4 and 1%, and the other 24 together 69%.", "These are the 8 modes with the largest shares of the heat on this mesh of 891 wavevectors, each with its number of equivalent wavevectors, its frequency, speed and lifetime, and their joint share: branch 3 at q = (1/9, 0, 0), ×6, 20 cm⁻¹, 3.2 km/s, 5.3 ps, 2.4%; branch 2 at q = (1/9, 0, 1/11), ×12, 19 cm⁻¹, 2.2 km/s, 4.8 ps, 1.8%; branch 2 at q = (1/9, 1/9, 1/11), ×12, 22 cm⁻¹, 3.3 km/s, 2.4 ps, 1.6%; branch 13 at q = (2/9, 1/9, 5/11), ×24, 119 cm⁻¹, 3.7 km/s, 1.1 ps, 1.6%; branch 12 at q = (2/9, 1/9, 4/11), ×24, 99 cm⁻¹, 4.0 km/s, 0.90 ps, 1.6%; branch 12 at q = (1/3, 1/9, 4/11), ×24, 98 cm⁻¹, 3.9 km/s, 0.94 ps, 1.6%; branch 2 at q = (1/9, 0, 0), ×6, 12 cm⁻¹, 1.9 km/s, 9.3 ps, 1.4%; branch 13 at q = (1/3, 1/9, 5/11), ×24, 118 cm⁻¹, 3.7 km/s, 0.94 ps, 1.3%. The modes nearest Γ also stand for the longer waves that the mesh misses, so their shares, and those of the lowest frequencies, depend on the mesh. The four-phonon rates are sampled at random, so the lifetime and share of a mode that is scattered mostly that way can be far off.", "It would be 73% higher without four-phonon scattering, 1% higher with one isotope of each element, and the same by relaxation times. Tunnelling between modes gives 29% of it, or 0.19 W/(m K), which is left out of the shares of the heat above. Our own correction for the longest sound waves, which phono3py's mesh samples poorly, gives 3% of the conductivity. In grains of 100 nm, whose walls scatter every phonon, it is 0.64 W/(m K), or 98% as much. That includes 0.19 W/(m K) of tunnelling, which was calculated again with the walls' scattering added to the modes' widths. Of the heat in those grains, tunnelling aside, half is carried below 102 cm⁻¹ and nine tenths below 203, and the lowest three branches carry 24%. With tunnelling, the conductivity within such a grain is 0.27 W/(m K) along a, 0.27 along b and 1.37 along c. Tunnelling isn't calculated again for the mean values without four-phonon scattering and with one isotope of each element, but is held at 0.19 W/(m K).", "By the fitted force constants, the lowest optical mode at Γ is 41 cm⁻¹, moving the atoms mostly along c, with 66% of its kinetic energy on Rb, 22% on Cl and 13% on Ni; and the lowest mode of the waves that double the cell, at M, is 11 cm⁻¹, moving the atoms mostly along c, with 63% of its kinetic energy on Cl and 34% on Ni. Under 40 cm⁻¹ the fit can be off by tens of cm⁻¹, and can hide a weak instability. A mode can be low because its atoms are heavy, so these shares needn't show which atom is held most loosely.", "At 600 K its phonons are strongly damped. Heat then also shifts their frequencies, which is left out, and can change the value by a third or more.", "In its harmonic spectrum, by frozen waves, a mode at Γ or on the zone's boundary is too soft, beside the calculation's noise, to be sure of its frequency or that it's real."]}, "run_times": {"this_property": ["Drawing of randomly displaced supercells: 1 s on 4 vCPUs (AMD EPYC).", "r²SCAN+U single point, 38 runs (spin-polarised): from 10 s (60 atoms, 2 k-points) to 87 s (100 atoms, 6 k-points) on 16 vCPUs (AMD EPYC), summing to 20 min.", "PBEsol+U single point (20 atoms, 24 k-points, spin-polarised): 19 s on 4 vCPUs (AMD EPYC).", "PBEsol+U single point (20 atoms, 80 k-points, spin-polarised): 12 s on 16 vCPUs (AMD EPYC).", "PBEsol+U relaxation (20 atoms, 24 k-points, spin-polarised, 5 steps): 14 s on 16 vCPUs (AMD EPYC).", "PBEsol+U single point with band energies, 2 runs (20 atoms, 80 k-points, spin-polarised): 18 s (bands at 36 k-points) and 26 s (bands at 58 k-points) on 16 vCPUs (AMD EPYC).", "PBEsol+U DFPT permittivity and Born charges with their ground state (20 atoms, 24 k-points, 96-point k-mesh for the field's response in a reduced basis, spin-polarised): 3.5 min on 16 vCPUs (AMD EPYC).", "phono3py and FourPhonon, phonon Boltzmann transport with three-phonon scattering and randomly sampled four-phonon processes, after a fit of force constants to given forces (10 atoms, 891 three-phonon q-points): 2.9 min on 16 vCPUs (AMD EPYC).", "Together these used 7.3 vCPU-hours."]}}